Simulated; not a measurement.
{"property": "XPS core-level shifts at a defect", "host": "monoclinic HfO₂", "formula": "HfO2", "space_group": "P2_1/c", "defect": "a vacancy of Hf next to a vacancy of O", "symbol": "v_Hf–v_O(-2)", "charge": -2, "series": ["Core-level shifts of the host's atoms around native defects in monoclinic HfO₂"], "method": "Every value is calculated by DFT, and not measured, in the plane-wave PAW program VASP 6.6.1. The cell has 144 sites, on a lattice from r²SCAN in our DFT code, with one mean-value k-point, a cutoff of 410 eV and the PAW files Hf_sv_GW and O. The start is the lowest state of this charge in an earlier search of many sites, shapes and spins, in r²SCAN and HSE06. Its relaxation is in the meta-GGA r²SCAN, as a closed shell. That state's bonds, charges and core levels are used to choose at most three atoms, within 5.5 Å of the defect. On that structure, r²SCAN, the screened hybrid HSE06 and the GGA PBEsol give each one's binding energy as the difference of two total energies (ΔSCF), without and with a whole core hole. Its electron leaves the cell, the valence electrons relax, and the atoms and the other core electrons are held. The hole has no spin, and there is no spin–orbit coupling. Such an energy holds a constant of the PAW file, so only its shift is given, from a reference in the same supercell. Our own code aligns each cell with the perfect one by its far atoms' core levels, and takes out the potential of a charged defect's images, as Kumagai and Oba's point charges (Phys. Rev. B 89, 195205) in the crystal's calculated static permittivity. Bader charges are from critic2, with the smooth valence density summed in the whole density's basins, so they can differ from all-electron ones. The warm-ups start from neutral atoms' density, which in a charged cell draws a harmless warning from VASP's mixer (BRMIX).", "definitions": "A positive shift is to a higher binding energy. It's that between two peaks of one sample, with one Fermi level, in the limit of few defects. A defect that moves the Fermi level also moves all the peaks together, which isn't counted. A charged defect's own potential is counted, with no screening by free carriers or by a nearby defect of the other sign. The initial-state part is from the Kohn–Sham core level in the ground state, and the screening part is the rest, which is negative where the electrons screen the hole better than at the reference. The final state is the one that an SCF with a closed shell reached, and there are no satellites, widths or intensities. Few atoms lie beside a dilute defect, so a shift doesn't show that its peak could be seen. A small v is a vacancy.", "lab_check": "This method missed its lab check, whose mark was a mean miss of 25%. On 36 shifts of a host's atom with one or two known bonds changed, r²SCAN's mean miss was 0.63 eV, or 56% of the measured shifts' mean size (59% in HSE06 and 52% in PBEsol). Of the 34 that were measured at 0.3 eV or more, it gave 33 the right sign and 1 almost no shift, but it gave the smaller shift of Si–H in silicon the wrong sign. All are lines of O, C, Si, Ge or As, so no metal's line was checked, and none was measured at a lone defect in a bulk crystal. They are of the same bond at a surface, at an interface or in a film, where its strain, screening and charge differ. Our shift was too large in 13 of the 14 where our defect was charged (mostly O–H), and too small in 15 of the 22 where it was neutral. On 6 shifts between two forms of a guest, mostly in heavily doped or implanted samples, r²SCAN's mean miss was 2.55 eV (89%), with every sign right. Most of that miss is from two shifts in SiO₂ between forms of opposite charge, which it made about 2.5 times too large.", "known_error": "In our tests in r²SCAN, a cell about twice as large moved 35 shifts at 16 charged defects by a mean 0.02 eV (1.5% of their mean size) and at most 0.08, and 12 shifts at 6 neutral ones by a mean 0.04 eV (6%) and at most 0.15, at a deep defect in silicon. A cutoff of 600 eV with harder PAW files for the light elements moved 20 shifts by a mean 0.01 eV (0.7%). Like atoms' core levels in the perfect cells differ by up to 0.04 eV, and mostly by under 0.01, so a shift of under 0.1 eV means little. Searching 61 defects again, with three times the random moves, found a lower state at 7 of their 183 stable charges (4%).", "notes": ["In our tests on a few gas molecules, this PAW file for Hf, with its frozen core, made Hf 4f shifts from the HfO₂ molecule's line about 0.3 eV (19%) larger than all-electron ΔSCF's in PySCF."], "lines": [{"line": "Hf 4f", "atom": "Hf5", "which": "the Hf whose bonds the defect changes most, or one of several such, which is on or near a site of its own, 2.3 Å from the nearest part of the defect", "neighbours_in_r²SCAN": "6 O at 1.92 to 2.25 Å", "Bader_charge_in_r²SCAN_e": 2.59, "against": "the line of Hf in the perfect crystal", "shift_eV": {"r²SCAN": -0.46, "HSE06": -0.45, "PBEsol": -0.43}, "agreement_between_methods": "The three methods agree on the sign. They span 0.03 eV, or 7% of their mean size.", "parts_in_r²SCAN_eV": {"initial_state": -0.47, "screening": 0.01}, "alignment_and_images_included_in_r²SCAN_eV": -0.57, "reference_sites_in_r²SCAN": [{"neighbours": "7 O at 2.04 to 2.25 Å", "Bader_charge_e": 2.65}], "shift_in_r²SCAN_in_a_cell_of_288_sites_eV": -0.42}, {"line": "O 1s", "atom": "O1", "which": "the O whose bonds the defect changes most, or one of several such, which is on or near a site of its own, 2.1 Å from the nearest part of the defect", "neighbours_in_r²SCAN": "2 Hf at 1.93 to 2.00 Å", "Bader_charge_in_r²SCAN_e": -1.21, "against": "the line of O on the same kind of site in the perfect crystal", "shift_eV": {"r²SCAN": -1.47, "HSE06": -1.52, "PBEsol": -1.42}, "shift_from_the_mean_line_of_all_its_sites_eV": {"r²SCAN": -1.72, "HSE06": -1.78, "PBEsol": -1.66}, "agreement_between_methods": "The three methods agree on the sign. They span 0.10 eV, or 7% of their mean size.", "parts_in_r²SCAN_eV": {"initial_state": -1.35, "screening": -0.12}, "alignment_and_images_included_in_r²SCAN_eV": -0.58, "reference_sites_in_r²SCAN": [{"share": 0.5, "neighbours": "4 Hf at 2.14 to 2.25 Å", "Bader_charge_e": -1.35, "shift_from_the_mean_eV": 0.24}, {"is_this_atom's": true, "share": 0.5, "neighbours": "3 Hf at 2.04 to 2.14 Å", "Bader_charge_e": -1.29, "shift_from_the_mean_eV": -0.24}], "shift_in_r²SCAN_in_a_cell_of_288_sites_eV": -1.47}, {"line": "Hf 4f", "atom": "Hf14", "which": "of the Hf at and around the defect, the one with the largest initial-state shift, which is on or near a site of its own, 3.3 Å from the nearest part of the defect", "neighbours_in_r²SCAN": "7 O at 2.00 to 2.34 Å", "Bader_charge_in_r²SCAN_e": 2.63, "against": "the line of Hf in the perfect crystal", "shift_eV": {"r²SCAN": -0.79, "HSE06": -0.81, "PBEsol": -0.76}, "agreement_between_methods": "The three methods agree on the sign. They span 0.05 eV, or 6% of their mean size.", "parts_in_r²SCAN_eV": {"initial_state": -0.79, "screening": 0.0}, "alignment_and_images_included_in_r²SCAN_eV": -0.56, "reference_sites_in_r²SCAN": [{"neighbours": "7 O at 2.04 to 2.25 Å", "Bader_charge_e": 2.65}], "shift_in_r²SCAN_in_a_cell_of_288_sites_eV": -0.79}], "structure_in_r²SCAN": {"shape": "A 7-fold site of Hf is empty. A 3-fold site of O is empty. The two empty sites are 2.05 Å apart. The empty site of O is of kind 2 of 2, which has 3 Hf at 2.04 to 2.14 Å in the perfect crystal.", "largest_force_eV_per_Å": 0.04, "triplet_above_the_closed_shell_at_this_structure_and_k_point_eV": 4.6, "nearest_and_most_shifted_atoms": {"columns": "atom, x, y and z (Å from the defect's middle), Bader charge (e), and initial-state shift (eV; Hf 4f and O 1s) from its own site in the perfect crystal, or for one of the defect's own atoms from its reference", "rows": ["O1 0.349 -2.100 -0.878 -1.21 -1.35", "O2 2.798 0.970 0.905 -1.39 +0.17", "O3 -0.102 -1.170 1.878 -1.21 -0.94", "Hf4 2.126 2.209 -0.674 +2.60 -0.05", "Hf5 1.552 -0.237 2.152 +2.59 -0.47", "O6 -1.596 1.027 -1.674 -1.27 -1.17", "O7 -2.073 1.140 1.122 -1.27 -1.05", "O8 -2.633 -1.778 1.002 -1.29 -1.23", "O9 -2.145 -1.701 -1.908 -1.29 -1.20", "O10 1.260 1.313 -2.350 -1.31 -0.07", "O11 0.296 3.031 -0.758 -1.31 -0.10", "O12 0.450 1.418 2.684 -1.32 -0.35", "O13 2.655 -1.667 0.867 -1.36 -0.28", "Hf14 -0.419 -2.622 -2.645 +2.63 -0.79", "O15 3.644 0.956 -1.579 -1.36 -0.24", "Hf16 -3.015 -3.028 -0.552 +2.65 -0.63", "Hf17 1.963 -3.120 -0.592 +2.60 -0.78"]}, "primitive_cell_Å": ["5.1136 0.0000 -0.0068", "0.0000 5.1816 0.0000", "-0.8647 0.0000 5.2237"], "supercell_matrix": [[-1, 2, -1], [1, 2, 1], [2, -1, -1]], "nearest_image_Å": 12.4}, "run_times": ["r²SCAN relaxation in VASP, with core levels and a triplet's single point (142 atoms): 584 s on 16 vCPUs (AMD EPYC).", "r²SCAN relaxation of the perfect cell in VASP, with core levels and Bader charges (144 atoms): 341 s on 16 vCPUs (AMD EPYC).", "r²SCAN single point in VASP, and its Bader charges in critic2, 2 runs (142 to 144 atoms): 274 to 358 s each on 16 vCPUs (AMD EPYC).", "r²SCAN single points without a core hole and with each, in VASP, from a semilocal warm-up, 3 runs (142 to 144 atoms): 580 to 891 s each on 16 vCPUs (AMD EPYC, Intel Xeon).", "HSE06 single point without a core hole, in VASP, from a semilocal warm-up, 2 runs (142 to 144 atoms): 1,096 to 2,129 s each on 16 vCPUs (AMD EPYC, Intel Xeon).", "HSE06 single point with a core hole, in VASP, from a semilocal warm-up, 6 runs (142 to 144 atoms): 1,254 to 2,135 s each on 16 vCPUs (AMD EPYC, Intel Xeon).", "PBEsol single points without a core hole and with each, in VASP, from a semilocal warm-up, 3 runs (142 to 144 atoms): 370 to 1,252 s each on 16 vCPUs (AMD EPYC).", "PBEsol single point without a core hole, in VASP, from a semilocal warm-up (144 atoms): 222 s on 16 vCPUs (AMD EPYC).", "r²SCAN relaxation in VASP, with core levels and a triplet's single point (286 atoms): 4,029 s on 32 vCPUs (AMD EPYC).", "r²SCAN relaxation of the perfect cell in VASP, with core levels (288 atoms): 740 s on 32 vCPUs (AMD EPYC).", "r²SCAN single points without a core hole and with each, in VASP, from a semilocal warm-up, 3 runs (286 to 288 atoms): 765 to 4,132 s each on 32 vCPUs (AMD EPYC, Intel Xeon)."]}